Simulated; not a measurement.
{"formula": "NiWO4", "space_group": "P2/c", "property": "relaxed structure and ground state", "method": {"name": "revPBE", "program": "dft", "in_general": "The crystal is relaxed with density functional theory in a plane-wave PAW code, using revPBE, a GGA functional, with spin. DFT starts from a learned potential's guess (PET-MAD or PET-OMat) where that lies near the starting structure, and from the starting structure too where the guess goes far. A few collinear magnetic orders are tried wherever a moment survives, and the relaxation keeps the starting symmetry unless such an order lowers it. All this is at 0 K, for perfectly ordered crystals, without zero-point energy, spin–orbit coupling, a Hubbard U or long-range dispersion forces."}, "structure": {"cell": {"a": 4.663, "b": 5.763, "c": 4.979, "beta": 90.17}, "sites": [["Ni", "2e", 0, 0.1551, 0.25], ["W", "2f", 0.5, 0.6783, 0.25], ["O", "4g", 0.2417, 0.1245, 0.5966], ["O", "4g", 0.2818, 0.3903, 0.0675]], "relaxed_in": "revPBE", "starting_structure": "a measured one from the Crystallography Open Database", "before_relaxation": {"space_group": "P2/c", "cell": {"a": 4.599, "b": 5.661, "c": 4.907, "beta": 90.03}, "sites": [["Ni", "2e", 0, 0.1616, 0.25], ["W", "2f", 0.5, 0.6786, 0.25], ["O", "4g", 0.2356, 0.1228, 0.6047], ["O", "4g", 0.2759, 0.3895, 0.0796]]}}, "values": {"volume_Å3_per_atom": 11.15, "density_g_per_cm3": 7.61, "formation_energy_eV_per_atom": -1.531, "band_gap_eV": 1.22, "least_direct_gap_eV": 1.3, "magnetic_order": "antiferromagnetic", "net_spin_moment_μB_per_formula_unit": 0.0, "largest_atomic_spin_moment_μB": 1.53}, "measured": ["Measured at an unlisted temperature: a = 4.599 Å, b = 5.661 Å, c = 4.907 Å and β = 90.03° (Weitzel, Zeitschrift für Kristallographie 144, 238, 1976; COD 8103678). The relaxed volume is 4.7% larger. In the measured cell, the relaxed fractional coordinates put every atom within 0.07 Å of its measured place."], "notes_on_the_results": {"notes": ["Relaxed NiWO₄: space group P2/c, 12 atoms in the primitive cell, 11.15 Å³ per atom, 7.61 g/cm³", "Neighbours: Ni has 6 O (2 at 2.07, 2 at 2.10 and 2 at 2.11 Å) [NiO₆ octahedron, angles 80 to 99°]. W has 6 O (2 at 1.82, 2 at 1.92 and 2 at 2.15 Å) [WO₆ octahedron, uneven bonds, angles 75 to 103°]. O1 has 1 W at 1.82 Å and 2 Ni at 2.07 and 2.11 Å. O2 has 2 W at 1.92 and 2.15 Å and 1 Ni at 2.10 Å. The shortest Ni–Ni distance is 3.06 Å, W–W 3.23 Å and Ni–W 3.54 Å.", "Formation energy: −1.531 eV per atom, from ferromagnetic fcc Ni (space group Fm-3m), bcc W (space group Im-3m) and O₂ molecules.", "Magnetism: antiferromagnetic, with no net moment. Spins are parallel out to 3.06 Å, and opposed in all of the Ni–Ni pairs at 4.66 Å and in none at 4.69 Å. The spins form alternating (100) layers, 4.7 Å apart. The moments within atomic spheres, whose radii are about 0.4 of each atom's shortest bond and so grow with it, are Ni ±1.53, O1 ±0.07 μB.", "This is the lowest state found from 13 collinear starts. On the structure relaxed from parallel spins, rougher runs with fewer k-points give the states these energies in meV per Ni, by the share of Ni–Ni pairs that are opposed: this order (none at 3.06 Å, all at 4.66 Å and none at 4.69 Å), −24; none at 3.06 Å, none at 4.66 Å and all at 4.69 Å, −15.4; half at 3.06 Å, all at 4.66 Å and half at 4.69 Å, −13.9; half at 3.06 Å, none at 4.66 Å and half at 4.69 Å, −11.8; all at 3.06 Å, none at 4.66 Å and all at 4.69 Å, −11.1; parallel, 0. With the full k-points, and relaxed only where that promised a gain, this state lies 24 meV per Ni below parallel spins. This order promised next to none, so its structure is the one to which the parallel start relaxed. The list leaves out further states, from −10.5 up.", "Band gap (revPBE): 1.22 eV, indirect. The least direct gap is 1.30 eV. That is in the zone of the magnetic cell, which is twice as large as the crystal's primitive cell and folds its bands."]}, "run_times": {"this_calculation": ["revPBE single point, 16 runs: from 4 s (12 atoms, 90 k-points, light settings) to 43 s (12 atoms, 300 k-points, spin-polarised) on 4 vCPUs (Intel Xeon), summing to 4.8 min.", "revPBE single point, 5 runs (24 atoms, spin-polarised): from 7 s to 17 s (both of those: 48 k-points, light settings) on 16 vCPUs (Intel Xeon), summing to 68 s.", "revPBE relaxation (12 atoms, 144 k-points, spin-polarised, 7 steps): 27 s on 16 vCPUs (Intel Xeon).", "revPBE single point with band energies, 3 runs (24 atoms, 150 k-points, spin-polarised): from 15 s (bands at 9 k-points) to 44 s (bands at 45 k-points) on 16 vCPUs (Intel Xeon), summing to 92 s.", "Together these used 69 vCPU-minutes."]}}